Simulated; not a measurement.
{"formula": "ZnV2O6", "space_group": "C2/m", "property": "vacancy", "of": {"defect": "O vacancy", "site": ["O", "4i", 0.3458, 0, 0.8888], "charge": 0}, "method": {"name": "r²SCAN supercell, relaxed in a fixed cell", "program": "dft", "known_error": "In 25 pure metals the vacancy's energy was 0.3 eV from the measured one on average and up to 1.1 eV off, and O's in twelve oxides 0.8 eV and up to 1.9; no alloy or metallic compound was checked, and of magnetic compounds only two oxides, whose O vacancies were 0.3 and 0.9 eV too high."}, "notes": ["Those differ slightly, which adds to the error of any difference between the runs, and can by itself fail a check.", "It is in a supercell of 81 atoms that repeats every 10.0 Å.", "In the compound the chemical potential of O is at most its element's, and wherever it is lower, the vacancy costs less by as much.", "Only the neutral defect was calculated, though in a crystal with a gap a charged one may cost less.", "An element's sites are numbered in the order in which the structure lists them.", "The remaining notes are on the crystal's structure and ground state.", "A measured crystal that otherwise matches it is reported with a distortion to a lower symmetry, which the calculated one lacks.", "In our tests on thirteen oxides of pentavalent V, the gap in r²SCAN was from 13% narrower than the measured one to 30% wider, and more often wider."], "structure": {"cell": {"a": 9.265, "b": 3.477, "c": 6.633, "beta": 110.34}, "sites": [["Zn", "2a", 0, 0, 0], ["V", "4i", 0.1958, 0, 0.6607], ["O", "4i", 0.0379, 0, 0.7276], ["O", "4i", 0.3059, 0, 0.4325], ["O", "4i", 0.3458, 0, 0.8888]], "relaxed_in": "r²SCAN", "starting_structure": "a measured one from the Crystallography Open Database"}, "values": {"formation_energy_with_its_atom_put_in_its_element_eV": 3.08, "the_same_with_no_atom_moved_eV": 4.96, "element_as": "O₂ molecules", "change_of_net_moment_muB": 2.0}, "ground_state": {"method": "r²SCAN", "program": "dft", "energy_above_hull_meV_per_atom": 5, "magnetic_order": "none"}, "notes_on_the_results": {"notes": ["Of the sites that DFT relaxed, the cheapest is O3.", "Relaxing moves the nearest atom, V, by 0.78 Å outwards. The distances that shorten by 0.4 Å or more, to under 3.6 Å, are 1 O–V from 2.73 to 1.76 Å, 1 V–V from 3.51 to 3.03 Å, 1 V–Zn from 4.12 to 3.41 Å, 1 Zn–Zn from 3.48 to 3.07 Å, 1 O–V from 3.82 to 3.28 Å, 1 O–V from 3.82 to 3.41 Å and 2 more, which may include new bonds.", "The largest moments of single atoms, up to 0.6 μB, are on 1 V at 3.9 Å and 1 V at 5.1 Å from the empty site. No start put an electron on a chosen atom, so other placements may be lower. The crystal's gap in r²SCAN is 2.62 eV, and the vacancy leaves 1.0 electrons in it, about 1.7 eV above the valence band, and 1.0 electrons in it, about 2.2 eV above the valence band.", "A learned potential (PET-OMat) gave DFT its first guesses, and found no other low minimum by pushing the atoms around this vacancy. From the undistorted crystal, DFT reached the same energy. Also relaxed: O1, 1.10 eV higher (its largest move is O's 0.66 Å, its shortest new contact is O–V at 2.30 Å and its highest filled level lies about 2.1 eV above the valence band); O2 from the undistorted crystal, 1.17 eV higher (its largest move is O's 0.15 Å and its highest filled level lies about 1.8 eV above the valence band).", "The remaining notes are on the crystal's structure and ground state.", "The crystal's relaxation began in space group C2 with 9 atoms in the primitive cell, and ended within 0.03 Å of the higher symmetry of space group C2/m."]}, "run_times": {"this_property": ["The learned potential PET-OMat, relaxations of a supercell with a vacancy (80 atoms, 3 defect positions): 2.6 min on 16 vCPUs (AMD EPYC).", "r²SCAN relaxation in a fixed cell, 10 runs (80 atoms, 8 k-points): from 36 s (7 steps) to 3.6 min (spin-polarised, 18 steps) on 16 vCPUs, summing to 20 min.", "r²SCAN single point, 17 runs (80 atoms, 8 k-points, spin-polarised): 38 to 71 s each on 16 vCPUs, summing to 15 min.", "r²SCAN single point, 2 runs (9 atoms): 9 s (72 k-points) and 17 s (243 k-points) on 4 vCPUs (AMD EPYC).", "r²SCAN single point, 2 runs (80 atoms, 8 k-points, spin-polarised): 2.6 to 3.1 min each on 16 vCPUs (AMD EPYC).", "r²SCAN relaxation in a fixed cell, 2 runs (8 k-points): 42 s (81 atoms, 6 steps) and 3.2 min (80 atoms, spin-polarised, 14 steps) on 16 vCPUs (AMD EPYC).", "r²SCAN single point, 2 runs (80 atoms, spin-polarised): 34 s (8 k-points) and 2.0 min (3×3×3 k-mesh) on 16 vCPUs (AMD EPYC).", "Together these used 13 vCPU-hours.", "Its runs, timed or not, include those on the perfect crystal, but not any shared ones behind its element's energy."]}}